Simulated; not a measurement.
{"subject": "Diffusion of one Y adatom on Ag(111)", "series": ["Adatoms on Ag(111), in which the adatom changes", "Y adatoms on metals' close-packed faces, in which the substrate's metal changes"], "substrate": "The cell has Ag₆₄ and one adatom, in 11.53 × 11.53 Å at 60°, and is 22.6 Å high. It was cut from the fcc crystal (a = 4.077 Å in r²SCAN+rVV10), with close-packed rows along x, and its lowest 32 atoms are held. The clean slab was relaxed in each semilocal method, also from one random shake, which found nothing lower by over 0.02 eV. No other reconstruction was tried, whatever the real face does.", "method": {"r²SCAN+rVV10": "Plane-wave PAW in the DFT code, with a cutoff of 450 eV (the middle of a smooth one), 3 × 3 k-points centred on Γ, Gaussian smearing of 0.15 eV extrapolated to zero, and a dipole correction. Sites and saddles were run without spin, unless a test of each found a lower magnetic state. Each site and saddle is converged to 0.03 eV/Å on DFT's own forces, and each saddle's DFT curvature along its path is negative or nearly zero, unless a doubt says otherwise. Forces had an SCF tolerance of 1e-6 eV an atom, which is looser than the default. Each energy had the default, and the program's search for lower electronic states.", "PBEsol": "Converged in the same way at its own lattice constant (-0.6%), with a cutoff of 420 eV. Its points began at r²SCAN+rVV10's, and it had no search of its own for other sites or paths.", "RPBE": "Converged in the same way at its own lattice constant (+3.3%), with a cutoff of 420 eV. Its points began at r²SCAN+rVV10's, and it had no search of its own for other sites or paths.", "search": "The learned potential PET-MAD-S v1.6.0 and then PET-OMAD-S v1.0.0, corrected to this case's 10 r²SCAN+rVV10 points, proposed the structures. From 6 unlike places it found 2 sites and traced 1 path between sites, and 5 exchanges with one surface atom, of which DFT followed the lowest if it came within about 0.6 eV of the hops. Every energy here is DFT's, but which sites a saddle joins, and the stability of each point in other directions, rest on that corrected potential. An exchange that DFT didn't follow can still end far below the adatom's lowest site.", "left_out": "The energies have no zero-point or thermal part, and no spin–orbit coupling. The cell is neutral, and the surface has no defects but those named."}, "known_errors": ["Against 87 measured barriers on flat faces, mostly of metals, r²SCAN+rVV10's median error is 26% (0.08 eV), more often too high than too low, which misses our mark of 20%. Between cases that share an adatom or a substrate and differ by over 0.1 eV, it has the right order in 169 of 186 pairs, with a mean error of 47% of the mean difference. The measurements have errors too, and those of different laboratories sometimes differ severalfold. On the 67 that all three have, the median errors are 25% in r²SCAN+rVV10, 26% in PBEsol and 19% in RPBE.", "Against 26 measured adsorption energies of metal atoms, nearly all on metals, r²SCAN+rVV10's median error is 26% (0.53 eV; always guessing the measured median gives 15%), and it binds too strongly in 21. That misses our mark of 10%.", "A harder search from other starts, begun on another potential, was made for 24 random cases of this sort. It changed none of 31 barriers by over 0.03 eV, and 2 more had a value in only one of the searches. Rearranged structures are only met by chance, and it met one over 0.1 eV below the usual search's lowest in 1 of those cases. In one its lowest site was 1.6 eV (20%) higher.", "In 15 random cases on flat metals, two more layers with a finer k-mesh and more vacuum changed barriers by a mean of 0.01 eV (2% of their mean size) and at most 0.03 eV, and adsorption energies by a mean of 0.04 eV (1% or less of their mean size) and at most 0.14 eV. In 1 case the larger cell gave no barrier. In one more the two cells' lowest sites were unlike structures, 2.8 eV apart.", "In 11 random cases on flat metals, a wider cell changed barriers by a mean of 0.01 eV (3% of their mean size) and at most 0.07 eV, and adsorption energies by a mean of 0.04 eV (1% of their mean size) and at most 0.11 eV. In one more the two cells' lowest sites were unlike structures, 1.1 eV apart."], "meanings": "An adsorption energy is from the clean slab and the free atom, and is negative where the atom binds. A barrier for hopping is the highest saddle on the lowest route that was found from the adatom's lowest site to a copy of it, less that site's energy. A structure counts as rearranged, and not as a site, if an atom of the slab has left its place, or if the adatom lies over 2 Å below where it would touch the slab from above (by covalent radii).", "energies_eV": {"barrier for hopping, in the easiest direction": {"r²SCAN+rVV10": 0.02, "PBEsol": 0.027, "RPBE": 0.006}, "adsorption energy": {"r²SCAN+rVV10": -3.137, "PBEsol": -3.633, "RPBE": -2.412}}, "agreement_between_methods": ["The barrier for hopping spans 0.021 eV among these 3 methods, or 119% of their mean size.", "The adsorption energy spans 1.221 eV among these 3 methods, or 40% of their mean size.", "They agree on the sign of each energy that more than one of them gives."], "rates_per_second": {"about": "At 25, 100, 250 and 400 °C, for crossing one copy of that saddle from the site that its barrier counts from, by transition-state theory with no tunnelling or recrossing. Every method takes r²SCAN+rVV10's prefactors, which treat the adatom alone, on a held slab, as a quantum harmonic oscillator. The prefactors haven't been checked against measurements, and an error of 0.1 eV in a barrier changes a rate 49-fold at 25 °C and 5.6-fold at 400 °C.", "hopping, in the easiest direction": {"prefactor": "1.6e12, 1.6e12, 1.6e12, 1.6e12 (from vibrations of 1.9, 2.0 and 4.4 THz at the site, and 2.5 and 4.5 THz across the saddle)", "note": "The barrier is under 3 kT from 25 °C in r²SCAN+rVV10, PBEsol and RPBE. The motion is then no longer by separate hops, and the rate is only a scale.", "r²SCAN+rVV10": "7.2e11, 8.4e11, 1.0e12, 1.1e12", "PBEsol": "5.5e11, 6.7e11, 8.6e11, 9.8e11", "RPBE": "1.2e12, 1.3e12, 1.4e12, 1.4e12", "fastest_over_slowest": "2.3, 1.9, 1.6, 1.4"}}, "routes_in_r²SCAN+rVV10": {"barrier for hopping, in the easiest direction": "Routes of this height span the whole plane. On the corrected potential one of them has 2 moves, of 1.8 and 1.5 Å, and advances by (-1.4, 2.5) Å."}, "sites_and_saddles_in_r²SCAN+rVV10": {"lowest site": {"place": "an hcp hollow (above an atom of the second layer)", "nearest_neighbours_A": "3 Ag at 2.78", "height_over_the_clean_slab's_outermost_atom_A": 2.09, "most_displaced_atom_of_the_slab": "Ag, by 0.12 Å", "adatom's_Bader_charge_e": 1.39, "adatom's_Hirshfeld_moment_muB": 0.0, "change_in_the_work_function_eV": -1.26, "atoms_around_the_adatom_A": "Y 0.00 0.00 0.00; Ag 1.51 0.88 -2.16; Ag -0.02 -1.76 -2.16; Ag -1.53 0.88 -2.15; Ag 2.83 -1.64 -2.04; Ag -0.01 3.29 -2.04; Ag -2.86 -1.65 -2.04"}, "saddle of the hop": {"energy_over_the_lowest_site_eV": 0.02, "place": "a bridge", "nearest_neighbours_A": "2 Ag at 2.73, 1 Ag at 3.04, 1 Ag at 3.25", "height_over_the_clean_slab's_outermost_atom_A": 2.09, "most_displaced_atom_of_the_slab": "Ag, by 0.19 Å", "adatom's_Bader_charge_e": 1.39, "adatom's_Hirshfeld_moment_muB": 0.0, "change_in_the_work_function_eV": -1.26, "adatom's_rough_share_of_the_motion_along_the_path": 0.92, "atoms_around_the_adatom_A": "Y 0.00 0.00 0.00; Ag -0.94 -1.28 -2.22; Ag 0.64 1.46 -2.22; Ag 1.96 -1.13 -2.02; Ag -2.23 1.29 -1.98; Ag 0.58 -3.65 -2.06; Ag 3.45 1.33 -2.06"}, "other site 1": {"energy_over_the_lowest_site_eV": 0.012, "place": "0.2 Å from an fcc hollow (above no atom of the second layer)", "nearest_neighbours_A": "2 Ag at 2.77, 1 Ag at 2.85", "height_over_the_clean_slab's_outermost_atom_A": 2.11, "most_displaced_atom_of_the_slab": "Ag, by 0.14 Å", "adatom's_Bader_charge_e": 1.38, "adatom's_Hirshfeld_moment_muB": 0.0, "change_in_the_work_function_eV": -1.26, "atoms_around_the_adatom_A": "Y 0.00 0.00 0.00; Ag -1.35 -0.98 -2.21; Ag 0.18 1.68 -2.20; Ag 1.64 -0.93 -2.13; Ag -2.67 1.55 -2.03; Ag 0.17 -3.38 -2.06; Ag 3.02 1.57 -2.06"}}, "clean_surface": {"work_function_eV": {"r²SCAN+rVV10": 4.53, "PBEsol": 4.61, "RPBE": 4.25}, "top_layer's_d_band_centre_from_the_Fermi_level_eV": {"r²SCAN+rVV10": {"Ag": -4.45}}}, "free_atom": {"moment_muB": {"r²SCAN+rVV10": 1.0, "PBEsol": 1.0, "RPBE": 1.0}}, "run_times": ["r²SCAN+rVV10 relaxation of a bulk metal in the DFT code (1 atoms): 8 s on 8 vCPUs (AMD EPYC).", "r²SCAN+rVV10 relaxation of a clean slab (64 atoms): 305 s on 16 vCPUs (AMD EPYC).", "search for sites and paths on the learned potential PET-MAD-S v1.6.0 (65 atoms): 161 s on 8 vCPUs (Intel Xeon).", "r²SCAN+rVV10 single points that steer the search in the DFT code, 3 runs (65 atoms): 13 to 21 s each on one H100.", "search for sites and paths on the learned potential PET-OMAD-S v1.0.0, corrected to the DFT points so far, 2 runs (65 atoms): 119 to 228 s each on 8 vCPUs (AMD EPYC).", "r²SCAN+rVV10 points that settle a minimum, and its search for lower states, in the DFT code, 2 runs (65 atoms): 36 to 37 s each on one H100.", "r²SCAN+rVV10 points that settle a saddle, and its search for lower states, in the DFT code (65 atoms): 42 s on one H100.", "r²SCAN+rVV10 single point of a clean slab, with the search for lower states, in the DFT code (64 atoms): 282 s on 16 vCPUs (AMD EPYC).", "r²SCAN+rVV10 states of a free atom in the DFT code (1 atoms): 132 s on 8 vCPUs (Intel Xeon).", "r²SCAN+rVV10 single points for the adatom's vibrations in the DFT code, 2 runs (65 atoms): 20 s each on one H100.", "PBEsol relaxation of a bulk metal in the DFT code (1 atoms): 8 s on 8 vCPUs (AMD EPYC).", "PBEsol relaxation of a clean slab, 2 runs (64 atoms): 17 to 150 s each on 16 vCPUs (AMD EPYC).", "PBEsol single point of a clean slab, with the search for lower states, in the DFT code (64 atoms): 175 s on 16 vCPUs (AMD EPYC).", "PBEsol states of a free atom in the DFT code (1 atoms): 35 s on 8 vCPUs (Intel Xeon).", "PBEsol points that settle a minimum, and its search for lower states, in the DFT code, 2 runs (65 atoms): 31 to 51 s each on one H100.", "PBEsol points that settle a saddle, and its search for lower states, in the DFT code (65 atoms): 38 s on one H100.", "RPBE relaxation of a bulk metal in the DFT code (1 atoms): 8 s on 8 vCPUs (AMD EPYC).", "RPBE relaxation of a clean slab, 2 runs (64 atoms): 17 to 169 s each on 16 vCPUs (AMD EPYC).", "RPBE single point of a clean slab, with the search for lower states, in the DFT code (64 atoms): 179 s on 16 vCPUs (AMD EPYC).", "RPBE states of a free atom in the DFT code (1 atoms): 20 s on 8 vCPUs (AMD EPYC).", "RPBE points that settle a minimum, and its search for lower states, in the DFT code, 2 runs (65 atoms): 48 to 53 s each on one H100.", "RPBE points that settle a saddle, and its search for lower states, in the DFT code (65 atoms): 39 s on one H100."]}